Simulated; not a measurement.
{"formula": "BaSnS2", "space_group": "Pnma", "property": "relaxed structure and formation energy", "method": {"name": "r²SCAN+rVV10", "program": "dft"}, "notes": ["The values with spin–orbit coupling rest on a further run, with no atom moved. All the others leave it out.", "The hull is built from a list of measured and predicted phases of these elements, in the same method. Most of those were relaxed by a learned potential and then loosely by DFT, which in a few left the potential's cell as it was.", "A label such as S1 counts that element's sites, in the structure's order.", "The formation energy is relative to bcc Ba, grey Sn and orthorhombic S₈.", "The gap in r²SCAN+rVV10 is typically 20 to 30% too narrow, by our tests."], "caution": "Some of these results are doubtful; see the notes after them.", "values": {"formation_energy_eV_per_atom": -1.471, "energy_above_hull_meV_per_atom": 59, "cohesive_energy_eV_per_atom": 4.43, "band_gap_eV": 1.53, "gap_is_direct": false, "least_direct_gap_eV": 1.56, "density_g_per_cm3": 4.46, "volume_Å3_per_atom": 29.83, "magnetic_order": "none", "formation_energy_with_spin_orbit_eV_per_atom": -1.467, "band_gap_with_spin_orbit_eV": 1.52, "least_direct_gap_with_spin_orbit_eV": 1.56, "dimensions_of_bonding": 3, "is_polar": false, "nearest_neighbours_Å": {"Sn–S": 2.54, "Ba–S": 3.16}, "neighbours": {"Ba": "7 S at 3.16 to 3.23 Å", "Sn": "3 S (1 at 2.54 and 2 at 2.65 Å) [SnS₃ trigonal pyramid]", "S1": "1 Sn at 2.54 Å and 4 Ba (2 at 3.16 and 2 at 3.20 Å)", "S2": "2 Sn at 2.65 Å (98° apart) and 3 Ba (1 at 3.18 and 2 at 3.23 Å)"}, "lowest_mixture_of_other_formulas": [{"formula": "BaSn2S3", "space_group": "P2_1/m", "share_of_atoms": 0.75, "formation_energy_eV_per_atom": -1.204, "structure_is_from": "the Materials Project"}, {"formula": "BaS", "space_group": "Fm-3m", "share_of_atoms": 0.25, "formation_energy_eV_per_atom": -2.448, "structure_is_from": "the Materials Project"}], "energy_above_that_mixture_meV_per_atom": 44}, "measured": ["Measured on BaSnS2 (monoclinic, P21/c): band gap 2.4 eV.", "Measured on BaSnS2 (monoclinic, P21/c): density 4.6298 g/cm³ (from X-ray cell).", "Measured on BaSnS2 (orthorhombic): density 4.612 g/cm³ (calculated from X-ray cell).", "Measured on BaSnS2 (P21/c): volume 28.57 Å³/atom (diffraction)."], "structure": {"cell": {"a": 8.199, "b": 4.01, "c": 14.513}, "sites": [["Ba", "4c", 0.0901, 0.25, 0.1574], ["Sn", "4c", 0.3515, 0.25, 0.9146], ["S", "4c", 0.1782, 0.25, 0.7694], ["S", "4c", 0.3087, 0.25, 0.4929]], "relaxed_in": "r²SCAN+rVV10", "before_relaxation": {"source": "a calculated one from the Open Quantum Materials Database", "space_group": "Pnma", "cell": {"a": 8.062, "b": 4.101, "c": 14.801}, "sites": [["Ba", "4c", 0.1008, 0.25, 0.1523], ["Sn", "4c", 0.3539, 0.25, 0.9056], ["S", "4c", 0.163, 0.25, 0.7661], ["S", "4c", 0.3005, 0.25, 0.4889]]}}, "notes_on_the_results": {"notes": ["DFT reaches this structure both by itself and after a learned potential has taken the relaxation's first steps. No distortion of lower symmetry was looked for, except any that an order of spins or orbitals brings, so the crystal may be unstable against one.", "Through its 7 S, Ba shares faces with 2 Ba, edges with 4 Ba and 3 Sn, and corners with 4 Ba and 4 Sn. Through its 3 S, Sn shares edges with 3 Ba, and corners with 4 Ba and 2 Sn (Sn–S–Sn 98°).", "The crystal lies 59 meV per atom above another structure of this formula, a measured one (COD 2106986) in space group P2_1/c. That structure has a formation energy of −1.530 eV per atom and 28.8 Å³ per atom, and is listed with 16 atoms in its primitive cell. On its own mesh of k-points, that structure's gap is 2.0 eV in r²SCAN+rVV10.", "No moments survive from a start with parallel spins.", "The band gap is indirect, from Γ to the zone-boundary point k = (0.5, 0, 0). The least direct gap lies at Γ. Here k is in the reciprocal axes of the conventional cell."], "on_the_method": {"known_error": "On compounds with a large volume per atom in our tests, it missed measured formation enthalpies by 0.06 eV per atom and volumes by 1.7% on average. Its competing phases and elements may have used any of our builds. Put on one zero, their energies agreed within 0.13 meV per atom in nine of ten, but about one magnetic run in fifty ended in another state."}}, "run_times": {"relaxation_and_ground_state": ["The learned potential PET-MAD, first guess at the structure, which DFT may not use (16 atoms): 17 s on 4 vCPUs (Intel Xeon).", "r²SCAN+rVV10 single point, 3 runs (16 atoms): from 12 s (16 k-points) to 26 s (24 k-points, spin-polarised) on 4 vCPUs (AMD EPYC), summing to 62 s.", "r²SCAN+rVV10 single point (16 atoms, 84 k-points): 8 s on 16 vCPUs (AMD EPYC).", "r²SCAN+rVV10 relaxation (16 atoms, 24 k-points, 6 steps): 11 s on 16 vCPUs (AMD EPYC).", "r²SCAN+rVV10 relaxation (16 atoms, 12 k-points, 6 steps): 24 s on 4 vCPUs (AMD EPYC).", "r²SCAN+rVV10 single point with band energies, 2 runs (16 atoms, 24 k-points): 7 s (bands at 15 k-points) and 12 s (bands at 45 k-points) on 16 vCPUs (AMD EPYC).", "r²SCAN+rVV10+SOC single point with band energies (16 atoms, 16 k-points, bands at 12 k-points): 15 s on 16 vCPUs (AMD EPYC).", "Together these used 21 vCPU-minutes."]}}